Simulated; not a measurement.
{"formula": "TlInNpCl6", "space_group": "P4_2nm", "property": "band gap", "method": {"name": "HSE06, without phonons or spin–orbit coupling", "program": "dft", "known_error": "We have no test on such magnets, and in our tests on four magnetic dioxides of actinides HSE06 missed the measured gap by 0.3 eV on average."}, "notes": ["Whether the gap is direct is judged in the zone of the magnetic cell, which is twice as large as the crystal's primitive cell and folds its bands.", "Spin–orbit coupling, which is left out, splits a partly filled f shell, and may change this gap markedly.", "The remaining notes are on the crystal's structure and ground state.", "A partly filled 5f shell has several states in r²SCAN, and a calculation can end in one that is up to 0.1 eV per atom above the lowest, with another gap and another ranking of the magnetic orders.", "The ground state's moments on neptunium are the spins alone, without the orbital moments that spin–orbit coupling brings. The real moments on neptunium, and their order, may be quite different, or they may vanish.", "r²SCAN puts the filled 5f levels of neptunium too high and the empty ones too low, so the real gap may be much wider than r²SCAN's, as it was by 1.5 to 2 eV in our tests of three dioxides.", "r²SCAN+rVV10 can choose the wrong magnetic order, or give one to a crystal that really has none."], "caution": "Some of these results are doubtful; see the notes after them.", "structure": {"cell": {"a": 6.869, "c": 13.412}, "sites": [["Tl", "2a", 0, 0, 0], ["In", "2a", 0, 0, 0.3314], ["Np", "2a", 0, 0, 0.6654], ["Cl", "4c", 0.1811, 0.1811, 0.5208], ["Cl", "4c", 0.1862, 0.1862, 0.8064], ["Cl", "4c", 0.2314, 0.2314, 0.1674]], "relaxed_in": "r²SCAN+rVV10", "starting_structure": "a calculated one from the Alexandria database"}, "values": {"band_gap_eV": 2.15, "gap_type": "direct", "least_direct_gap_eV": 2.15, "band_gap_with_spin_orbit_eV": null}, "ground_state": {"method": "r²SCAN+rVV10", "program": "dft", "energy_above_hull_meV_per_atom": 151, "band_gap_eV": 1.16, "band_gap_with_spin_orbit_eV": 1.11, "magnetic_order": "antiferromagnetic", "kind_of_order_is_decided_in_this_method": false}, "notes_on_the_results": {"notes": ["HSE06's state is the lower of two that were found with the d or f orbitals filled differently, by 12 meV per atom.", "HSE06 with spin–orbit coupling isn't set up here for magnets. The change that the coupling makes in r²SCAN+rVV10 would leave a gap of 2.10 eV, but what it does to this partly filled shell there needn't hold in HSE06.", "The remaining notes are on the crystal's structure and ground state.", "The magnetic order is undecided, since the lowest states are too close to rank with confidence.", "The gap depends on the order: in r²SCAN+rVV10 and on the same k-points, another state, with a net moment of 3.0 μB per formula unit, has a gap that is 0.17 eV narrower."]}, "run_times": {"this_property": ["HSE06 single point with band energies, 2 runs (36 atoms, 9 k-points, bands at 4 k-points, spin-polarised): 14 to 17 min each on 32 vCPUs (Intel Xeon).", "PBEsol+U single point, 2 runs (36 atoms, 9 k-points, spin-polarised): 84 s to 4.3 min each on 4 vCPUs (Intel Xeon).", "PBEsol+U search for the lowest filling of the orbitals (36 atoms, 9 k-points, spin-polarised, light settings): 15 min on 16 vCPUs (Intel Xeon).", "Together these used 21 vCPU-hours."]}}